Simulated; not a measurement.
{"formula": "KCdSb", "space_group": "P4/nmm", "property": "Seebeck coefficient against doping and temperature", "of": {"carriers": "holes"}, "method": {"name": "Boltzmann equation at a constant relaxation time, on r²SCAN's bands with spin–orbit coupling and without rVV10", "program": "The DFT code and BoltzTraP2 26.3.1", "known_error": "In our tests on six undoped semimetals at 300 K, it had the wrong sign in four, and missed the measured coefficients by 9 to 177 μV/K. In later tests with the DFT code on ScAs and WSi₂, whose bands overlap by over 1 eV, it had the right signs, and missed their small coefficients by up to 7 μV/K. In our tests on 18 doped crystals with gaps under 1 eV in r²SCAN, it missed 76 measured coefficients by 24 μV/K in the median, and nine in ten by under 100. Our checks add no k-points between the lines that a note describes, so a value can occasionally be off by several times what they show, above all where many bands cross near an edge, as in a supercell."}, "notes": ["The undoped values hang on the gap, and the coefficient above all on the assumption that electrons and holes have the same relaxation time.", "Each mass is that of one parabolic band with as many holes and the same conductivity or Seebeck coefficient. Those are of the holes alone, and count the undoped crystal's own among them.", "While one sign of carrier conducts, the coefficient depends on how the relaxation time changes with energy, and not on its length. The second set of values has scattering in proportion to the density of states, which in doped crystals missed measurements by more, nearly always falling short, and sometimes had the wrong sign.", "Doping only moves the Fermi level in the static crystal's bands, which is crude at 10²¹ per cm³. Phonon drag and polarons are left out, and whether the crystal can be so doped or so heated isn't calculated.", "The remaining notes are on the crystal's structure and ground state.", "A real form can lie above another if it is made at high pressure or temperature. DFT can also misrank two forms, as r²SCAN puts rutile above anatase, and hcp Co above bcc."], "caution": "Some of these results are doubtful; see the notes after them.", "values": {"net_doping_per_cm3": [1e+18, 1e+19, 1e+20, 1e+21], "seebeck_coefficient_microvolt_per_K": {"300 K": [-37, -20, 64, 36], "600 K": [-37, -30, 46, 67], "900 K": [-32, -27, 28, 90]}, "seebeck_coefficient_with_scattering_by_density_of_states_microvolt_per_K": {"300 K": [-120, -112, 12, 15], "600 K": [-111, -111, -84, 32], "900 K": [-103, -104, -103, 32]}, "seebeck_coefficient_by_axis_microvolt_per_K": {"a": {"300 K": [-37, -20, 64, 36], "600 K": [-38, -30, 46, 67], "900 K": [-32, -27, 28, 90]}, "c": {"300 K": [null, null, null, 27], "600 K": [null, null, null, 42], "900 K": [null, null, null, null]}}, "conductivity_over_relaxation_time_1e18_per_ohm_m_s": {"300 K": [4.9, 4.8, 6.7, 40], "600 K": [8.9, 8.7, 8.8, 40], "900 K": [13, 12, 12, 39]}, "conductivity_over_relaxation_time_by_axis_1e18_per_ohm_m_s": {"a": {"300 K": [7.3, 7.1, 10, 60], "600 K": [13, 13, 13, 59], "900 K": [19, 19, 18, 58]}, "c": {"300 K": [null, null, null, 0.52], "600 K": [null, null, null, 0.41], "900 K": [null, null, null, 0.35]}}, "undoped_seebeck_coefficient_microvolt_per_K": {"300 K": -39, "600 K": -38, "900 K": -32}, "undoped_seebeck_coefficient_with_scattering_by_density_of_states_microvolt_per_K": {"300 K": -121, "600 K": -110, "900 K": -103}, "undoped_seebeck_coefficient_by_axis_microvolt_per_K": {"a": {"300 K": -39, "600 K": -38, "900 K": -32}, "c": {"300 K": null, "600 K": null, "900 K": null}}, "undoped_conductivity_over_relaxation_time_1e18_per_ohm_m_s": {"300 K": 4.9, "600 K": 8.9, "900 K": 13}, "undoped_conductivity_over_relaxation_time_by_axis_1e18_per_ohm_m_s": {"a": {"300 K": 7.4, "600 K": 13, "900 K": 19}, "c": {"300 K": null, "600 K": null, "900 K": null}}, "undoped_carriers_of_each_sign_per_cm3": {"300 K": 2.4e+19, "600 K": 4.8e+19, "900 K": 7.5e+19}, "fermi_level_below_the_valence_band_top_eV": {"300 K": [-0.01, -0.01, 0.05, 0.3], "600 K": [-0.03, -0.03, 0.03, 0.3], "900 K": [-0.06, -0.05, 0.0, 0.28]}, "conductivity_mass_in_electron_masses": {"300 K": [0.39, 0.39, 0.47, 0.7], "600 K": [0.51, 0.51, 0.55, 0.71], "900 K": [0.58, 0.58, 0.6, 0.73]}, "seebeck_mass_in_electron_masses": {"300 K": [0.89, 0.87, 0.74, 1.2], "600 K": [0.84, 0.84, 0.84, 1.2], "900 K": [0.91, 0.91, 0.93, 1.1]}, "highest_power_factor_over_relaxation_time_1e10_W_per_m_K2_s": {"300 K": 5.2, "600 K": 18, "900 K": 31}, "doping_at_that_power_factor_per_cm3": {"300 K": 1e+21, "600 K": 9e+20, "900 K": 1e+21}, "seebeck_coefficient_at_that_power_factor_microvolt_per_K": {"300 K": 36, "600 K": 72, "900 K": 91}, "with_a_coefficient_of_at_least_100_microvolt_per_K": {"highest_power_factor_over_relaxation_time_1e10_W_per_m_K2_s": {"900 K": 30}, "doping_at_that_power_factor_per_cm3": {"900 K": 7e+20}, "seebeck_coefficient_at_that_power_factor_microvolt_per_K": {"900 K": 100}}, "gap_of_these_bands_eV": 0.01}, "structure": {"origin_choice": 2, "cell": {"a": 4.786, "c": 8.218}, "sites": [["K", "2c", 0.25, 0.25, 0.3431], ["Cd", "2a", 0.75, 0.25, 0], ["Sb", "2c", 0.25, 0.25, 0.7877]], "relaxed_in": "r²SCAN+rVV10", "starting_structure": "a calculated one from the Materials Project"}, "ground_state": {"method": "r²SCAN+rVV10", "program": "dft", "energy_above_hull_meV_per_atom": 6, "magnetic_order": "none"}, "notes_on_the_results": {"notes": ["The undoped crystal's own electrons and holes change the coefficient by 10 μV/K or more up to 10²⁰ per cm³ at 300 K, up to 10²⁰ at 600 K and up to 10²⁰ at 900 K, and the second set's often at heavier doping and lower temperature too. Those values, of which some even have their sign reversed, hang on the gap, and on giving electrons and holes the same relaxation time. r²SCAN usually makes a gap too narrow. HSE06 gives these bands a gap of 0.14 eV.", "The bands have a gap of 0.01 eV, against a gap of 0.08 eV without spin–orbit coupling. A narrow gap or an overlap can change much with the method, and these results with it.", "Within 0.3 eV of their top, the valence bands have maxima at Z (one valley) and at Γ (one valley, 0.22 eV lower). Valleys with a barrier of under 15 meV between them count as one. Where two bands cross, the interpolation can make the crossing look like a valley.", "The sums count the calculated bands' states within 1.2 eV of the band edges, with BoltzTraP2's limit on the Fermi function's argument (fd._FD_XMAX) set to 60. For the second set, our script finds the mean squared velocity at each energy in bins of 0.005 meV, on up to eight randomly shifted k-meshes.", "BoltzTraP2 interpolated the bands from 315 k-points that symmetry leaves distinct, and misses further points near the edges by about 1 meV. The crystal's lattice planes lie up to 8.2 Å apart, so each k-point near a band edge was put on a line of 12 across the zone, at right angles to those planes. As a check, the sums were repeated with lines of half as many, and with a Fourier series that is smoother from one line to the next, and on a coarser mesh of the interpolated bands, each time with other random shifts. That changes the given tables of Seebeck coefficients and conductivities by 5% or less, with a coefficient's size taken as at least 86 μV/K and at most 500. Any that it changes by over 5%, or doesn't give, is null, as is an axis's coefficient wherever its conductivity is. So is any mass or power factor that rests on one, or itself changes by over 10%, or whose best doping isn't settled.", "The values without an axis are for grains of all orientations side by side. It can conduct under 5% as well along c as it does at best, so the coefficient there is of little use, and a few carriers of the other sign can set it.", "The highest power factor is sought among the dopings of 10¹⁷ to 10²¹ per cm³ that give the coefficient the carriers' own sign, and leave the Fermi level within 0.5 eV of the gap. At 300 K it is still rising at one of those limits. At 300, 600 and 900 K its coefficient is under 100 μV/K in size, so the carriers' own conduction of heat would leave a poor thermoelectric.", "The remaining notes are on the crystal's structure and ground state.", "The crystal lies 6 meV per atom above another structure of this formula, one built by analogy with a form of NaCdSb, in space group Pnma.", "In r²SCAN+rVV10, a gap as narrow as this crystal's is often half the real one, or less."]}, "run_times": {"this_property": ["r²SCAN single point, 2 runs (6 atoms): 9 s (75 k-points) and 17 s (486 k-points) on 4 vCPUs.", "r²SCAN single point with band energies, 4 runs (6 atoms, 256 k-points): from 11 s (bands at 4 k-points) to 20 s (bands at 126 k-points) on 4 vCPUs (AMD EPYC), summing to 58 s.", "r²SCAN+SOC single point with band energies, 4 runs (6 atoms, 294 k-points): from 10 s (bands at 30 k-points) to 24 s (bands at 88 k-points) on 16 vCPUs (Intel Xeon), summing to 74 s.", "r²SCAN+SOC single point with band energies (6 atoms, 294 k-points, bands at 64 k-points): 85 s on 4 vCPUs (Intel Xeon).", "BoltzTraP2, band interpolation and Boltzmann transport, 4 runs (6 atoms, 5 bands): from 7 s to 24 s (both of those: 315 irreducible k-points) on 4 vCPUs (AMD EPYC), summing to 59 s.", "BoltzTraP2, band interpolation and search for valleys (6 atoms, 5 bands, 257 irreducible k-points): 8 s on 4 vCPUs (AMD EPYC).", "Together these used 35 vCPU-minutes."]}}